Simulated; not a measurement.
{"formula": "Ba2Mn2OSe2F2", "space_group": "I4/mmm", "property": "magnetic ordering temperature, exchange couplings and magnons", "method": {"name": "r²SCAN fit to collinear orders' energies, with a classical Monte Carlo", "program": "The DFT code and UppASD 6.0.2", "known_error": "On insulators in our tests, it came within a quarter of the measured ordering temperature for 8 of 17, and was mostly too high."}, "notes": ["The couplings are from the energies of collinear orders, with the relaxed crystal held. 12 runs were made, in cells of up to 18 atoms. The k-meshes have 32 to 64 points.", "The Curie–Weiss temperature is much rougher than an ordering temperature, and can have the wrong sign where couplings compete.", "A coupling's neighbours are the number of such pairs that an atom of its first site has, on average.", "With the same couplings, quantum spins S would have mean-field and Curie–Weiss temperatures (S + 1)/S times as large as these classical ones.", "For Cr, Mn, Fe and Ni, r²SCAN's couplings are about 1.2 to 2.2 times too strong (judging by Alaei et al., arXiv:2504.15764). Classical spins order too low, which partly hides that in the temperature.", "The remaining notes are on the crystal's structure and ground state.", "r²SCAN can choose the wrong magnetic order, or give one to a crystal that really has none."], "caution": "Some of these results are doubtful; see the notes after them.", "structure": {"cell": {"a": 4.239, "c": 19.89}, "sites": [["Ba", "4e", 0, 0, 0.1715], ["Mn", "4c", 0, 0.5, 0], ["O", "2a", 0, 0, 0], ["Se", "4e", 0, 0, 0.4073], ["F", "4d", 0, 0.5, 0.25]], "relaxed_in": "r²SCAN", "starting_structure": "a calculated one from the Materials Project"}, "values": {"neel_temperature_K": 93, "mean_field_temperature_K": 338, "curie_weiss_temperature_K": -631, "model_keeps_the_order": true, "magnon_bandwidth_meV": 34, "fastest_magnon_speed_km_per_s": 9.4, "mean_spins_with_what_they_induce_μB": {"Mn": 5.0}, "chief_couplings": [{"pair": "Mn–Mn", "distance_Å": 3.0, "neighbours": 4, "spins": "opposed", "J_meV": -31.3}, {"pair": "Mn–Mn", "distance_Å": 4.24, "neighbours": 4, "spins": "parallel", "J_meV": -8.5}, {"pair": "Mn–Mn", "distance_Å": 6.0, "neighbours": 4, "spins": "parallel", "J_meV": -0.9}]}, "ground_state": {"method": "r²SCAN", "program": "dft", "energy_above_hull_meV_per_atom": 0, "magnetic_order": "antiferromagnetic"}, "notes_on_the_results": {"notes": ["They are fitted to E = −Σ J e·e over pairs of unit vectors, so a positive J favours parallel spins. There are 5 couplings, out to 9.9 Å, which take in those of longer bonds. Of the couplings, 1 is too small to tell from none, and taken as none. The fit has no separate term for one bond within that reach. The fit misses the energies by 0.19 meV per spin, where those energies span 130 meV per spin.", "All of one atom's couplings add up to: Mn +87.5 meV. In such a sum each counts as positive where it favours this order. In the model, parallel spins lie 125 meV per spin above this order, with the structure held.", "In the model this order is stable against every small turn, so no spiral, canting or other order lies lower.", "Its layers or chains are hardly coupled, or their couplings cancel, and a lone layer or chain of such spins never quite orders. So the Monte Carlo's figure is only an estimate: the temperature at which the order spreads across the finite sample that was simulated, or across one of its layers. Whether and where the real crystal orders would depend on its anisotropy and on quantum fluctuations, which are left out. Couplings that oppose this order cancel 30% of those that favour it. The Monte Carlo's figure is sensitive to errors in that share.", "The magnons are from linear spin-wave theory without anisotropy. The long waves' speed in the slowest direction couldn't be settled.", "The remaining notes are on the crystal's structure and ground state.", "Without a U, the gap in r²SCAN of a compound with moments on an open d shell can be several times too narrow."]}, "run_times": {"this_property": ["r²SCAN single point, 12 runs (spin-polarised): from 13 s (9 atoms, 64 k-points) to 37 s (18 atoms, 36 k-points) on 4 vCPUs (AMD EPYC), summing to 5.2 min.", "UppASD, classical Heisenberg Monte Carlo temperature scan with the model's ground state and spin waves (4 spins and 24 couplings per cell, supercells of some thousands of spins): 27 s on 16 vCPUs (Intel Xeon).", "Together these used 28 vCPU-minutes."]}}